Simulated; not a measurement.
{"formula": "SrIr2Ga2", "space_group": "P4/nmm", "property": "Bader charges", "method": {"name": "r²SCAN, with Bader's analysis of the density", "program": "our DFT code", "known_error": "In our tests on over 100 crystals, our DFT code's and VASP's mean charges of an element differed by 0.01 e in the median, and by about 0.3 e at most, in perchlorates, where our DFT code's match a calculation with all the electrons."}, "notes": ["Sites are numbered by element in the order of the structure's list, and are given only where an element's atoms differ by 0.05 e or more.", "A Bader charge is not an oxidation state: in a salt it's usually smaller, and in an alloy it also counts how the atoms share the space.", "Our own script averages the atoms' charges, and gives any maximum of the density on a bond between two like atoms of a non-metal or metalloid to those atoms.", "Electrons between the atoms, as in an electride, count as an atom's unless the density has a maximum there.", "The values leave out spin–orbit coupling."], "values": {"mean_charges_e": {"Sr": 1.42, "Ir": -1.19, "Ga": 0.48}, "charges_of_unlike_sites_e": {"Ir1": -0.98, "Ir2": -1.41, "Ga1": 0.51, "Ga2": 0.46}, "mean_basin_volumes_Å3": {"Sr": 17.2, "Ir": 24.8, "Ga": 14.1}}, "structure": {"origin_choice": 2, "cell": {"a": 4.317, "c": 10.201}, "sites": [["Sr", "2c", 0.25, 0.25, 0.2419], ["Ir", "2a", 0.75, 0.25, 0], ["Ir", "2c", 0.25, 0.25, 0.6261], ["Ga", "2b", 0.75, 0.25, 0.5], ["Ga", "2c", 0.25, 0.25, 0.8758]], "relaxed_in": "r²SCAN", "starting_structure": "a calculated one from the Open Quantum Materials Database"}, "ground_state": {"method": "r²SCAN", "program": "our DFT code", "energy_above_hull_meV_per_atom": 46, "magnetic_order": "none"}, "notes_on_the_results": {"notes": ["The remaining notes are on the crystal's structure and ground state.", "The crystal lies 46 meV per atom above another structure of this formula, one built by analogy with a form of SrRh₂Ga₂, in space group Fddd."]}, "run_times": {"this_property": ["Our DFT code, r²SCAN single point with Bader charges (10 atoms, 486 k-points): 52 s on 4 vCPUs (Intel Xeon)."]}}